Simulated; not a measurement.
{"reaction": "[Ge(OH)₄] + C₆H₆O₃ ⇌ [Ge(C₆H₅O₃)(OH)₃(H₂O)]", "what": "Exchange of hydroxide, oxide or water for C₆H₆O₃, to give Ge(IV) with 1 × maltolate, at a net charge of 0", "ligand": {"name": "maltolate", "as_a_neutral_molecule": "C₆H₆O₃", "SMILES_without_its_movable_protons,_and_with_its_donors_numbered": "Cc1occc(=[O:1])c1[O-:2]"}, "about": "An equilibrium in water at 25 °C and infinite dilution, of the sort that decides what wet etches, cleans and polishes dissolve and keep in solution. A complex here has one central atom, and is given in its lowest form found, with whatever number of bound waters that has. Ions and ligands are crossed to fill series, so many of these species would really precipitate, polymerise or react further, or form too slowly to be seen, and none of that is considered.", "series": ["Exchange of hydroxide, oxide or water for C₆H₆O₃, to give M(IV) with 1 × maltolate, at a net charge of 0", "Exchange of hydroxide, oxide or water for L, with a charge of 0, to give Ge(IV) with 1 × L, at a net charge of 0", "Exchange of hydroxide, oxide or water for C₆H₆O₃, to give Ge(IV) with n × maltolate, at a net charge of 0", "Exchange of hydroxide, oxide or water for C₆H₆O₃, to give Ge(IV) with 1 × maltolate, at a net charge of q"], "method": {"solvent": "There are two models of the water, both inside a continuum. The fuller one gives each solute 12 explicit outer waters, beyond any that are bound to its centre. The other has no outer waters. The continuum has no hydrogen bonds, and hydrates small or highly charged ions too weakly, so without outer waters a reaction that neutralises charge is often too favourable by many powers of ten.", "structures": "The learned potential OrbMol-v2, with a cheap continuum and corrections from DFT, searched the number of bound waters, the donors, the protons' places, the shape and the conformation. The lowest forms were then relaxed in B3LYP-D4 by PySCF, in C-PCM water with SMD's radii, with def2-SVP on H to F, def2-TZVP on heavier atoms (less the main groups' f functions), and diffuse functions on N, chalcogens and halogens. They were ranked by their free energy in ωB97M-V, the main method, less 8 kJ/mol for each bound water, which is our estimate of its gain from outer waters. The lowest was given outer waters, as were any close second and any likely form with one or two more bound waters, which may last only among outer ones. The lowest of those was then taken, by that method and the potential's vibrations, or by DFT's own where those were in doubt. It's used in every method. The model with no outer waters uses the form from which that cluster was begun, which needn't be its own lowest. Except under its clusters, a species is described below as it is with no outer waters.", "outer_waters": "The learned potential searched about 250 arrangements of the outer waters on that form, and B3LYP-D4 relaxed the whole of the likeliest cluster in which the solute keeps its protons and ligands. Its vibrations are from one-sided differences of DFT's forces, less the potential's estimate of their anharmonic error. A solute X has the chemical potential of X(H₂O)₁₂, less that of (H₂O)₁₂ at a twelfth of the liquid's concentration. One minimum so stands for the liquid's many arrangements. Bound waters may come off as it relaxes, which leaves more than 12 outer ones, and those further ones are subtracted at water's own chemical potential. The solute's conformation isn't searched again among the waters, so it may keep an inner hydrogen bond that they would really open. A free ligand, or an ion with only water's ligands, usually has the mean of two or three independent searches. Any CCSD(T) value with outer waters is ωB97M-V's, plus what CCSD(T) changes in the reaction without them, in which each proton is for this counted as H₃O⁺ less H₂O. There is none if a species has another form among the waters.", "free_energies": "All methods share the terms for nuclear motion: a rigid rotor with B3LYP-D4's unscaled harmonic vibrations, from differences of its forces, with Grimme's free-rotor entropy for modes under about 100 cm⁻¹. Small imaginary wavenumbers, which waters' nearly free turns often give, count as real. The terms include the spin's multiplicity and the symmetry number, which for a complex and its clusters is that of its donors on the nearest ideal polyhedron, halved if it's chiral and its ligand isn't. A linear complex has the whole molecule's, if that is larger. Other forms, conformers and orbital degeneracy aren't counted. Solutes are at 1 mol/L, and water is the pure liquid.", "energies": "Final energies are single points by PySCF, in the def2-TZVPD basis with density fitting, in SMD's continuum of water at 25 °C, with SMD18's radii for Br and I and at least 2 Å for each metal. Elements past Kr have def2's scalar-relativistic core potentials, and there is no other relativity, no spin–orbit coupling and no counterpoise correction. The second continuum is C-PCM, with 1.2 times the van der Waals radii (1.32 Å for H, and at least 2.4 Å for metals) and no surface tensions. The values in a vacuum are on the same structures. There most ions with two or more negative charges don't bind their last electrons, which only the basis holds in. CCSD(T) is a composite estimate of its basis limit in a vacuum, with ωB97M-V's solvation energy added: Hartree–Fock in quadruple zeta, MP2's correlation extrapolated from triple and quadruple zeta (both by PySCF), and Psi4's DLPNO-CCSD(T) less its local MP2 in triple zeta, with its normal cut-offs, but for a tight one on pairs and looser ones on triples. The bases are jun-cc-pV(n+d)Z for H, B to F and Al to Cl, cc-pwCVnZ for the d block, and aug-cc-pwCVnZ less its highest diffuse shell for the heavier p block, with core potentials from Cu on. The d block's outer cores and the heavier p block's d shells are correlated, and other cores are frozen. On 14 small reactions of ours, the local approximation was 0.014 eV (0.6% of their mean size) from canonical CCSD(T) on average, and at most 0.04 eV (3%), and bound every complex a little too weakly.", "water": "With outer waters, a water molecule's chemical potential is the step from (H₂O)₁₂ to (H₂O)₁₃, by the means of about 16 searches of each. Without them, it's that of one molecule in the continuum, at 55.34 mol/L.", "properties": "Charges, spins and Wiberg's bond orders are of ωB97M-V's orbitals in SMD, in intrinsic atomic orbitals that are built on the free atoms' Hartree–Fock orbitals. The frontier levels are that calculation's too, where the lowest empty one is often a diffuse state, and the dipole is about the centre of mass.", "tests": "Of 464 species that were searched again with twice the starts, 13 came out over 14 kJ/mol lower with outer waters, which is 2.5 powers of ten in a constant, and 13 as much higher. The largest fall was 25 kJ/mol. Of 925 searches of outer waters on ions that had several, 1 ended over 25 kJ/mol above their middle one, or the lower of two. Such a stray is left out, but wouldn't be noticed in a complex with a ligand, which nearly always has only one. In 189 reactions with no outer waters, ωB97M-V/def2-QZVPPD was 2.9 kJ/mol from the main method on average (4.2% of their free energies' mean size). In 189 reactions with no outer waters, ωB97M-V by Psi4 was 0.9 kJ/mol from the main method on average (1.3% of their free energies' mean size).", "runs": "The runs below include those on rival forms, whose warnings needn't apply to the forms that are used."}, "results": [{"model": "with 12 outer waters", "equation": "[Ge(OH)₄] + C₆H₆O₃ ⇌ [Ge(C₆H₅O₃)(OH)₃(H₂O)]", "known_error": "We found too few measured constants of this sort to check it. As a rough guide, this is the check of our binding constants. Against 553 binding constants that were measured, or follow from measured constants, ωB97M-V's values with 12 outer waters were 2.5 powers of ten off on average (50% of their mean size), with a mean error of +1.8.", "scatter": "Independent searches of one solute's outer waters scatter by about 6 kJ/mol, which here is a standard deviation of about 1.3 in the value.", "log₁₀ K of exchange": {"ωB97M-V": 6.2, "PBE0-D3(BJ)": 3.6, "r²SCAN-D4": 7.4, "CCSD(T)": 2.6}, "agreement": "The 4 methods agree in sign, and span 4.8, or 77% of ωB97M-V's value. They share the structures and the model of the water, whose errors aren't in that spread."}, {"model": "with no outer waters", "equation": "[Ge(OH)₄] + C₆H₆O₃ ⇌ [Ge(C₆H₅O₃)(OH)₃(H₂O)]", "known_error": "We found too few measured constants of this sort to check it. As a rough guide, this is the check of our binding constants. Against 553 binding constants that were measured, or follow from measured constants, ωB97M-V's values with no outer waters were 9.3 powers of ten off on average (185% of their mean size), with a mean error of +9.3.", "log₁₀ K of exchange": {"ωB97M-V": -1.1, "PBE0-D3(BJ)": -2.4, "r²SCAN-D4": 0.2, "LC-ωPBE-D3(BJ)": -2.9, "CCSD(T)": -4.8}, "agreement": "The 5 methods differ in sign, and span 5.0, or 455% of ωB97M-V's value. They share the structures and the model of the water, whose errors aren't in that spread.", "in_another_continuum": {"ωB97M-V in C-PCM": -0.8}}], "free_energy's_parts_kJ_per_mol": {"ωB97M-V energy in a vacuum": -35.9, "ωB97M-V SMD solvation": -2.5, "B3LYP-D4 nuclear motion, with spin and symmetry": 44.8, "total with no outer waters": 6.4, "ωB97M-V change to the model with outer waters": -42.0, "total with 12 outer waters": -35.6}, "species": [{"species": "[Ge(OH)₄]", "spin": "singlet", "coordination_number": 4, "shape": "tetrahedral", "bonds_to_the_centre": [{"donor": "OH", "B3LYP-D4_lengths_Å": [1.774, 1.774, 1.774, 1.774], "ωB97M-V_bond_orders": [0.78, 0.78, 0.78, 0.78]}], "ωB97M-V_charges_e": {"Ge": 1.8, "OH, on average": -0.45}, "most_positive_proton": {"on": "O", "ωB97M-V_charge_e": 0.421, "B3LYP-D4_bond_length_Å": 0.971}, "ωB97M-V_levels_eV": {"highest filled": -11.522, "lowest empty": 0.445}, "ωB97M-V_dipole_D": 0.01, "ωB97M-V_SMD_solvation_energy_kJ_per_mol": -80.2, "CCSD_T1_diagnostic": 0.0129, "B3LYP-D4_zero_point_energy_kJ_per_mol": 140.5, "B3LYP-D4_symmetric_stretch_of_the_bonds_to_the_centre_cm⁻¹": 674, "symmetry_number": 12, "searched": {"relaxations by the learned potential": 264, "constitutions ranked by DFT": 5, "forms that DFT began to relax": 7}, "its_clusters_with_outer_waters": [{"hydrogen_bonds_given_to_the_outer_waters": 4, "hydrogen_bonds_taken_from_them": 3, "ωB97M-V_charge_on_them_e": 0.18, "B3LYP-D4_bonds_to_the_centre_Å": {"OH": [1.765, 1.769, 1.777, 1.778]}, "ωB97M-V_chemical_potential_less_that_with_no_outer_waters_kJ_per_mol": 5.1}, {"hydrogen_bonds_given_to_the_outer_waters": 4, "hydrogen_bonds_taken_from_them": 5, "ωB97M-V_charge_on_them_e": 0.08, "B3LYP-D4_bonds_to_the_centre_Å": {"OH": [1.765, 1.768, 1.78, 1.783]}, "ωB97M-V_chemical_potential_less_that_with_no_outer_waters_kJ_per_mol": 11.3}, {"hydrogen_bonds_given_to_the_outer_waters": 4, "hydrogen_bonds_taken_from_them": 5, "ωB97M-V_charge_on_them_e": 0.08, "B3LYP-D4_bonds_to_the_centre_Å": {"OH": [1.767, 1.77, 1.775, 1.782]}, "ωB97M-V_chemical_potential_less_that_with_no_outer_waters_kJ_per_mol": 9.2}]}, {"species": "C₆H₆O₃", "spin": "singlet", "the_ligands'_movable_protons_are_on": {"phenolic O": 1}, "most_positive_proton": {"on": "O", "ωB97M-V_charge_e": 0.414, "B3LYP-D4_bond_length_Å": 0.978}, "ωB97M-V_most_negative_donor's_charge_e": -0.65, "ωB97M-V_levels_eV": {"highest filled": -8.84, "lowest empty": 0.68}, "ωB97M-V_dipole_D": 6.13, "ωB97M-V_SMD_solvation_energy_kJ_per_mol": -30.5, "CCSD_T1_diagnostic": 0.0155, "B3LYP-D4_zero_point_energy_kJ_per_mol": 293.5, "symmetry_number": 1, "searched": {"relaxations by the learned potential": 132, "constitutions ranked by DFT": 2, "forms that DFT began to relax": 2}, "its_clusters_with_outer_waters": [{"hydrogen_bonds_given_to_the_outer_waters": 1, "hydrogen_bonds_taken_from_them": 3, "ωB97M-V_charge_on_them_e": -0.08, "ωB97M-V_chemical_potential_less_that_with_no_outer_waters_kJ_per_mol": 12.6}, {"hydrogen_bonds_given_to_the_outer_waters": 1, "hydrogen_bonds_taken_from_them": 4, "ωB97M-V_charge_on_them_e": -0.12, "ωB97M-V_chemical_potential_less_that_with_no_outer_waters_kJ_per_mol": 14.4}, {"hydrogen_bonds_given_to_the_outer_waters": 1, "hydrogen_bonds_taken_from_them": 3, "ωB97M-V_charge_on_them_e": -0.07, "ωB97M-V_chemical_potential_less_that_with_no_outer_waters_kJ_per_mol": 21.1}]}, {"species": "[Ge(C₆H₅O₃)(OH)₃(H₂O)]", "spin": "singlet", "coordination_number": 6, "shape": "distorted octahedral", "opposite_each_other": ["H₂O and OH", "OH and carbonyl O of C₆H₅O₃", "OH and phenolic O of C₆H₅O₃"], "bonds_to_the_centre": [{"donor": "phenolic O of C₆H₅O₃", "B3LYP-D4_lengths_Å": [1.906], "ωB97M-V_bond_orders": [0.54]}, {"donor": "carbonyl O of C₆H₅O₃", "B3LYP-D4_lengths_Å": [2.013], "ωB97M-V_bond_orders": [0.42]}, {"donor": "OH", "B3LYP-D4_lengths_Å": [1.821, 1.824, 1.826], "ωB97M-V_bond_orders": [0.68, 0.68, 0.68]}, {"donor": "H₂O", "B3LYP-D4_lengths_Å": [2.443], "ωB97M-V_bond_orders": [0.17]}], "ωB97M-V_charges_e": {"Ge": 1.68, "C₆H₅O₃": -0.28, "OH, on average": -0.51, "H₂O": 0.11}, "most_positive_proton": {"on": "O", "ωB97M-V_charge_e": 0.422, "B3LYP-D4_bond_length_Å": 0.971}, "ωB97M-V_levels_eV": {"highest filled": -8.889, "lowest empty": 0.229}, "ωB97M-V_dipole_D": 10.43, "ωB97M-V_SMD_solvation_energy_kJ_per_mol": -113.1, "CCSD_T1_diagnostic": 0.0152, "B3LYP-D4_zero_point_energy_kJ_per_mol": 438.8, "symmetry_number": 0.5, "searched": {"relaxations by the learned potential": 176, "constitutions ranked by DFT": 16, "forms that DFT began to relax": 9}, "other_forms": [{"form": "[Ge(C₆H₅O₃)(OH)₃]", "spin": "singlet", "shape": "trigonal bipyramidal", "donors": {"carbonyl O of C₆H₅O₃": 1, "phenolic O of C₆H₅O₃": 1, "OH": 3}, "free_energy_above_it_with_no_outer_waters_kJ_per_mol": {"ωB97M-V": -17.7, "PBE0-D3(BJ)": -22.4, "r²SCAN-D4": -14.5, "LC-ωPBE-D3(BJ)": -24.7}}], "B3LYP-D4_harmonic_wavenumbers_cm⁻¹": "43 46 80 84 85 129 141 151 171 175 192 202 228 239 248 259 270 276 281 357 371 426 479 524 533 537 562 583 601 615 627 654 749 761 841 864 896 913 939 946 968 1033 1073 1112 1223 1284 1306 1370 1400 1418 1420 1496 1558 1581 1601 1661 3036 3108 3170 3235 3254 3754 3796 3798 3803 3832", "B3LYP-D4_atoms_Å": "Ge 0.000 0.000 0.000; C 3.769 -3.079 0.654; C 3.693 -1.709 0.092; O 4.878 -1.212 -0.332; C 5.004 0.002 -0.865; C 3.940 0.843 -1.020; C 2.670 0.384 -0.599; O 1.575 1.053 -0.680; C 2.564 -0.932 -0.031; O 1.347 -1.303 0.345; H 4.157 -3.781 -0.103; H 4.456 -3.101 1.516; H 2.776 -3.412 0.977; H 6.031 0.230 -1.150; H 4.071 1.831 -1.460; O -0.424 -0.696 -1.632; O -1.089 -0.900 1.149; O 0.993 0.892 2.047; O -0.957 1.555 0.034; H -0.513 2.248 -0.478; H -1.130 -0.175 -2.044; H -1.876 -0.369 1.343; H 0.597 1.766 2.196; H 0.665 0.350 2.782", "forms_compared_with_outer_waters": {"about": "Each is from its own search, and as DFT left it. Their free energies are by ωB97M-V and the learned potential's vibrations, and are unsure by about 10 kJ/mol. ", "forms": [{"form": "[Ge(C₆H₅O₃)(OH)₃(H₂O)]", "spin": "singlet", "shape": "octahedral", "donors": {"carbonyl O of C₆H₅O₃": 1, "phenolic O of C₆H₅O₃": 1, "OH": 3, "H₂O": 1}, "free_energy_kJ_per_mol": 0}, {"form": "[Ge(C₆H₅O₃)(OH)₃]", "spin": "singlet", "shape": "trigonal bipyramidal", "donors": {"carbonyl O of C₆H₅O₃": 1, "phenolic O of C₆H₅O₃": 1, "OH": 3}, "free_energy_kJ_per_mol": 24}]}, "its_clusters_with_outer_waters": [{"hydrogen_bonds_given_to_the_outer_waters": 4, "hydrogen_bonds_taken_from_them": 6, "ωB97M-V_charge_on_them_e": -0.16, "B3LYP-D4_bonds_to_the_centre_Å": {"phenolic O of C₆H₅O₃": [1.915], "carbonyl O of C₆H₅O₃": [2.019], "OH": [1.84, 1.852, 1.868], "H₂O": [2.046]}, "ωB97M-V_chemical_potential_less_that_with_no_outer_waters_kJ_per_mol": -17.4}], "the_first_cluster's_B3LYP-D4_atoms_Å": "Ge 0.000 0.000 0.000; C 3.146 -3.766 0.068; C 3.336 -2.325 -0.233; O 4.608 -1.977 -0.536; C 4.962 -0.726 -0.826; C 4.064 0.302 -0.834; C 2.715 0.006 -0.527; O 1.757 0.863 -0.494; C 2.361 -1.354 -0.226; O 1.085 -1.578 0.041; H 3.483 -4.384 -0.781; H 3.741 -4.056 0.950; H 2.088 -3.972 0.266; H 6.025 -0.632 -1.047; H 4.383 1.316 -1.074; O -0.381 -0.373 -1.791; O -1.469 -0.860 0.698; O 0.658 0.213 1.926; O -0.721 1.705 0.041; H -0.038 2.379 -0.097; H -1.059 0.217 -2.158; H -2.279 -0.713 0.149; H 0.040 0.742 2.521; H 0.716 -0.695 2.345; O -2.678 2.625 1.741; H -2.022 2.305 1.079; H -3.388 1.943 1.736; O -4.556 0.526 1.790; H -3.996 -0.024 2.378; H -4.392 0.154 0.895; O 1.280 -3.804 -3.181; H 1.898 -4.154 -2.522; H 0.447 -3.624 -2.680; O -2.534 -0.867 3.175; H -2.070 -0.927 2.298; H -2.544 -1.766 3.535; O 1.629 -1.012 -3.590; H 1.610 -1.988 -3.500; H 0.942 -0.714 -2.950; O -3.779 -0.392 -0.725; H -3.467 0.364 -1.274; H -3.846 -1.173 -1.325; O -1.042 -3.039 -1.893; H -0.997 -3.325 -0.958; H -0.821 -2.072 -1.865; O -3.734 -2.624 -2.338; H -4.246 -3.371 -1.993; H -2.786 -2.871 -2.198; O -1.001 -3.470 1.021; H -1.253 -2.514 0.905; H -1.794 -3.904 1.370; O -1.018 1.416 3.598; H -1.543 0.594 3.719; H -1.611 1.968 3.031; O 0.733 -2.275 2.962; H 0.311 -2.320 3.834; H 0.151 -2.803 2.370; O -2.570 1.737 -1.982; H -3.000 2.577 -2.197; H -1.949 1.926 -1.238"}], "run_times": ["a search by a learned potential (OrbMol-v2, with a cheap continuum), with single points by B3LYP-D4 in C-PCM water in PySCF, 3 runs (3 to 15 atoms): 18 to 154 s each on 8 vCPUs (AMD EPYC, Intel Xeon).", "relaxation of the likeliest forms by B3LYP-D4 in C-PCM water, in PySCF, 4 runs (3 to 15 atoms): 17 to 198 s each on 4 vCPUs (AMD EPYC, Intel Xeon).", "a search by a learned potential (OrbMol-v2, with a cheap continuum), with single points and forces by B3LYP-D4 in C-PCM water in PySCF, 2 runs (15 to 27 atoms): 105 to 792 s each on 8 vCPUs (AMD EPYC).", "vibrations by B3LYP-D4 in C-PCM water, in PySCF, 2 runs (3 to 9 atoms): 5 to 108 s each on 4 vCPUs (AMD EPYC).", "def2-TZVPD single points in PySCF, in four functionals in SMD water, and in ωB97M-V also in C-PCM and a vacuum, 8 runs (3 to 21 atoms): 11 to 1,292 s each on 4 vCPUs (AMD EPYC, Intel Xeon).", "a search for forms with more bound waters by a learned potential (OrbMol-v2, with a cheap continuum), with single points by B3LYP-D4 in C-PCM water in PySCF (15 atoms): 37 s on 8 vCPUs (Intel Xeon).", "a search of outer waters by a learned potential (OrbMol-v2, with a cheap continuum), 8 runs (45 to 60 atoms): 474 to 1,310 s each on 32 vCPUs (AMD EPYC, Intel Xeon).", "relaxation with outer waters by B3LYP-D4 in C-PCM water, in PySCF, 7 runs (45 to 57 atoms): 493 to 950 s each on 16 vCPUs (AMD EPYC).", "vibrations with outer waters by B3LYP-D4 in C-PCM water, in PySCF, 12 runs (45 to 60 atoms): 1,224 to 2,544 s each on 32 vCPUs (AMD EPYC, Intel Xeon).", "def2-TZVPD single points in PySCF, in three functionals in SMD water, 6 runs (45 to 51 atoms): 527 to 1,669 s each on 16 vCPUs (AMD EPYC, Intel Xeon).", "vibrations by B3LYP-D4 in C-PCM water, in PySCF, 3 runs (15 to 24 atoms): 159 to 947 s each on 16 vCPUs (AMD EPYC, Intel Xeon).", "relaxation of the likeliest forms by B3LYP-D4 in C-PCM water, in PySCF (24 atoms): 681 s on 8 vCPUs (Intel Xeon).", "def2-TZVPD single points in PySCF, in four functionals in SMD water, and in ωB97M-V also in C-PCM and a vacuum (24 atoms): 609 s on 8 vCPUs (Intel Xeon).", "def2-TZVPD single points in PySCF, in three functionals in SMD water, 2 runs (57 to 60 atoms): 1,355 to 1,550 s each on 32 vCPUs (AMD EPYC, Intel Xeon).", "relaxation with outer waters by B3LYP-D4 in C-PCM water, in PySCF (60 atoms): 743 s on 32 vCPUs (Intel Xeon)."]}